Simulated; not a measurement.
{"formula": "KRuBr6", "space_group": "F-43m", "property": "band gap", "method": {"name": "HSE06, without phonons or spin–orbit coupling", "program": "dft", "known_error": "In our one test on a magnet of a 4d or 5d metal HSE06's gap was about 2 eV wider than the measured one, and in 44 magnetic insulators of 3d metals it missed by 0.7 eV on average."}, "notes": ["Whether the gap is direct is judged in the zone of the magnetic cell, which is twice as large as the crystal's primitive cell and folds its bands.", "The remaining notes are on the crystal's structure and ground state.", "r²SCAN+rVV10 can choose the wrong magnetic order, or give one to a crystal that really has none."], "caution": "The crystal's structure or ground state is in some doubt; see the notes after the results.", "values": {"band_gap_eV": 0.7, "gap_type": "direct", "least_direct_gap_eV": 0.7}, "structure": {"cell": {"a": 10.148}, "sites": [["K", "4a", 0, 0, 0], ["Ru", "4c", 0.25, 0.25, 0.25], ["Br", "24g", 0.007, 0.25, 0.25]], "relaxed_in": "r²SCAN+rVV10", "starting_structure": "a calculated one, made by putting other elements into a structure from the Materials Project or the Crystallography Open Database and relaxing it with the learned potential PET-OMat"}, "ground_state": {"method": "r²SCAN+rVV10", "program": "dft", "energy_above_hull_meV_per_atom": 49, "band_gap_eV": 0.05, "magnetic_order": "antiferromagnetic"}, "notes_on_the_results": {"notes": ["The remaining notes are on the crystal's structure and ground state.", "The ground state leaves out spin–orbit coupling, which is strong on Ru, and can change or remove the moments, and with them the order and any gap."]}, "run_times": {"this_property": ["HSE06 single point with band energies, 4 runs (16 atoms, 18 k-points, spin-polarised): from 55 s (bands at 5 k-points) to 2.1 min (bands at 9 k-points) on 16 vCPUs (Intel Xeon), summing to 5.7 min.", "HSE06 single point with band energies (16 atoms, 18 k-points, bands at 6 k-points, spin-polarised): 83 s on 32 vCPUs (Intel Xeon).", "PBEsol+U single point, 6 runs (16 atoms, 4 k-points, spin-polarised): 7 to 14 s each on 4 vCPUs, summing to 62 s.", "PBEsol+U search for the lowest filling of the orbitals (16 atoms, 4 k-points, spin-polarised, light settings): 3.5 min on 4 vCPUs (AMD EPYC).", "Together these used 2.5 vCPU-hours."]}}